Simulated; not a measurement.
{"series": "Permittivity and gap: rutile TiO₂ with n times 1 Sr for Ti and 2 interstitial H, in the lowest arrangement found, stress-free", "what_changes": "the share", "about": "These values are gathered from the members' own records, and the series may have further members that aren't given here. A pair of members is compared in the methods that have both. The methods disagree on it if two put it in opposite orders, each by more than any stated margin, and it's otherwise too close to tell if one is within that margin. Signs are counted likewise. A percentage is null where the mean size is within the margin. Agreement between methods doesn't show that they're right.", "quantities": [{"quantity": "1000 over the mean static permittivity", "methods_and_checks": [{"for": ["n = 0"], "about": "DFT in VASP at 0 K, in small ordered cells, from structures that the learned potential PET-MAD proposed. Each functional has its own relaxations. A ferroelectric cell's permittivity is that of one frozen domain. So a dopant or strain that makes it more polar can lower it here, and yet raise it at room temperature, by bringing the Curie point nearer. No such permittivity has a check against measurements. Of the checks against measurements that bear on such cells, r²SCAN+rVV10 passed 1 and missed 2, as the members' records say. Undoped rutile TiO₂ is much too soft here. Its permittivity in r²SCAN+rVV10 is about 270 along a and 440 along c, against a measured 90 and 167 at room temperature, and 115 and 251 at 4 K (Samara and Peercy). So it probably turns polar too readily with strain or dopants. In PBEsol even the stress-free crystal distorts, by its vibration at (½, ½, ¼), which the real one doesn't."}, {"for": ["n = 1 in 16 formula units, Ti₁₅SrH₂O₃₂", "n = 1 in 8 formula units, Ti₇SrH₂O₁₆"], "about": "DFT in VASP at 0 K, in small ordered cells, from structures that the learned potential PET-MAD proposed. Each functional has its own relaxations. A ferroelectric cell's permittivity is that of one frozen domain. So a dopant or strain that makes it more polar can lower it here, and yet raise it at room temperature, by bringing the Curie point nearer. No such permittivity has a check against measurements. Of the checks against measurements that bear on such cells, r²SCAN+rVV10 passed 1 and missed 3, as the members' records say. It missed the check of changes with doping and alloying. A doped cell is one arrangement in one shape of cell, either of which can decide the sign of a change. Undoped rutile TiO₂ is much too soft here. Its permittivity in r²SCAN+rVV10 is about 270 along a and 440 along c, against a measured 90 and 167 at room temperature, and 115 and 251 at 4 K (Samara and Peercy). So it probably turns polar too readily with strain or dopants. In PBEsol even the stress-free crystal distorts, by its vibration at (½, ½, ¼), which the real one doesn't."}], "members": [{"member": "n = 0", "note": "Its own record lists a doubt.", "r²SCAN+rVV10": 3.1, "PBEsol": 2.1, "LDA": 4.1}, {"member": "n = 1 in 16 formula units, Ti₁₅SrH₂O₃₂", "note": "By formal charges, its ions' shifts give a polarisation in µC/cm² of 8.5 in r²SCAN+rVV10, 9.5 in PBEsol and 7.2 in the LDA. Its own record lists a doubt.", "r²SCAN+rVV10": 8.4, "PBEsol": 7.4, "LDA": 9.1}, {"member": "n = 1 in 8 formula units, Ti₇SrH₂O₁₆", "note": "By formal charges, its ions' shifts give a polarisation in µC/cm² of 3.3 in r²SCAN+rVV10, 4.5 in PBEsol and 7.7 in the LDA. The rutile cell ends in another form in PBEsol than in the LDA, so their values are for different structures, in which some distances differ by about 0.6 Å or more, even at one volume. Its own record lists a doubt.", "r²SCAN+rVV10": 24.1, "PBEsol": 25.3, "LDA": 20.8}], "agreement": {"margin": 0.4, "all methods": {"on_each_member's_sign": {"agree": 3, "disagree": 0}, "on_each_pair's_order": {"agree": 3, "disagree": 0}}, "PBEsol against r²SCAN+rVV10": {"on_each_member's_sign": {"agree": 3, "disagree": 0}, "on_each_pair's_order": {"agree": 3, "disagree": 0}, "mean_difference": -0.267, "mean_absolute_difference_as_percent_of_the_mean_size": 9.0, "mean_absolute_difference_in_changes_between_members_as_percent_of_their_mean_size": 10.5}, "LDA against r²SCAN+rVV10": {"on_each_member's_sign": {"agree": 3, "disagree": 0}, "on_each_pair's_order": {"agree": 3, "disagree": 0}, "mean_difference": -0.533, "mean_absolute_difference_as_percent_of_the_mean_size": 14.0, "mean_absolute_difference_in_changes_between_members_as_percent_of_their_mean_size": 20.5}}}, {"quantity": "the permittivity between fields of ±1 MV/cm along the most polarisable axis", "methods_and_checks": [{"for": ["n = 0"], "about": "DFT in VASP at 0 K, in small ordered cells, from structures that the learned potential PET-MAD proposed. Each functional has its own relaxations. Of the checks against measurements that bear on such cells, r²SCAN+rVV10 passed none and missed 1, as the members' records say."}, {"for": ["n = 1 in 16 formula units, Ti₁₅SrH₂O₃₂", "n = 1 in 8 formula units, Ti₇SrH₂O₁₆"], "about": "DFT in VASP at 0 K, in small ordered cells, from structures that the learned potential PET-MAD proposed. Each functional has its own relaxations. Of the checks against measurements that bear on such cells, r²SCAN+rVV10 passed none and missed 1, as the members' records say. A doped cell is one arrangement in one shape of cell, either of which can decide the sign of a change."}], "members": [{"member": "n = 0", "note": "Its own record lists a doubt.", "r²SCAN+rVV10": 304.0, "PBEsol": 415.0, "LDA": 272.0}, {"member": "n = 1 in 16 formula units, Ti₁₅SrH₂O₃₂", "note": "Its own record lists a doubt.", "r²SCAN+rVV10": 144.0, "PBEsol": 171.0, "LDA": 134.0}, {"member": "n = 1 in 8 formula units, Ti₇SrH₂O₁₆", "note": "The rutile cell ends in another form in PBEsol than in the LDA, so their values are for different structures, in which some distances differ by about 0.6 Å or more, even at one volume. Its own record lists a doubt.", "r²SCAN+rVV10": 45.9, "PBEsol": 42.6, "LDA": 55.1}], "agreement": {"margin": 8.2, "all methods": {"on_each_member's_sign": {"agree": 3, "disagree": 0}, "on_each_pair's_order": {"agree": 3, "disagree": 0}}, "PBEsol against r²SCAN+rVV10": {"on_each_member's_sign": {"agree": 3, "disagree": 0}, "on_each_pair's_order": {"agree": 3, "disagree": 0}, "mean_difference": 44.9, "mean_absolute_difference_as_percent_of_the_mean_size": 28.6, "mean_absolute_difference_in_changes_between_members_as_percent_of_their_mean_size": 44.3}, "LDA against r²SCAN+rVV10": {"on_each_member's_sign": {"agree": 3, "disagree": 0}, "on_each_pair's_order": {"agree": 3, "disagree": 0}, "mean_difference": -10.9, "mean_absolute_difference_as_percent_of_the_mean_size": 10.4, "mean_absolute_difference_in_changes_between_members_as_percent_of_their_mean_size": 16.0}}}, {"quantity": "the gap, in eV", "methods_and_checks": [{"for": ["n = 0"], "about": "DFT in VASP at 0 K, in small ordered cells, from structures that the learned potential PET-MAD proposed. Each functional has its own relaxations, but for the hybrids and any G₀W₀, which are on the r²SCAN+rVV10 structures. Of the checks against measurements that bear on such cells, HSE06 passed 1 and missed none, as the members' records say."}, {"for": ["n = 1 in 16 formula units, Ti₁₅SrH₂O₃₂", "n = 1 in 8 formula units, Ti₇SrH₂O₁₆"], "about": "DFT in VASP at 0 K, in small ordered cells, from structures that the learned potential PET-MAD proposed. Each functional has its own relaxations, but for the hybrids and any G₀W₀, which are on the r²SCAN+rVV10 structures. Of the checks against measurements that bear on such cells, HSE06 passed 1 and missed none, as the members' records say. A doped cell is one arrangement in one shape of cell, either of which can decide the sign of a change."}], "members": [{"member": "n = 0", "note": "Its own record lists a doubt.", "r²SCAN+rVV10": 2.21, "PBEsol": 1.87, "LDA": 1.84, "HSE06": 3.4, "dielectric-dependent hybrid": 3.0, "G₀W₀": 3.56}, {"member": "n = 1 in 16 formula units, Ti₁₅SrH₂O₃₂", "note": "Its own record lists a doubt.", "r²SCAN+rVV10": 2.42, "PBEsol": 2.08, "LDA": 2.04, "HSE06": 3.58, "dielectric-dependent hybrid": 3.34}, {"member": "n = 1 in 8 formula units, Ti₇SrH₂O₁₆", "note": "The rutile cell ends in another form in PBEsol than in the LDA, so their values are for different structures, in which some distances differ by about 0.6 Å or more, even at one volume. Its own record lists a doubt.", "r²SCAN+rVV10": 2.98, "PBEsol": 2.64, "LDA": 2.43, "HSE06": 4.19, "dielectric-dependent hybrid": 4.2}], "agreement": {"margin": 0.02, "all methods": {"on_each_member's_sign": {"agree": 3, "disagree": 0}, "on_each_pair's_order": {"agree": 3, "disagree": 0}}, "PBEsol against r²SCAN+rVV10": {"on_each_member's_sign": {"agree": 3, "disagree": 0}, "on_each_pair's_order": {"agree": 3, "disagree": 0}, "mean_difference": -0.34, "mean_absolute_difference_as_percent_of_the_mean_size": 13.4, "mean_absolute_difference_in_changes_between_members_as_percent_of_their_mean_size": 0.0}, "LDA against r²SCAN+rVV10": {"on_each_member's_sign": {"agree": 3, "disagree": 0}, "on_each_pair's_order": {"agree": 3, "disagree": 0}, "mean_difference": -0.433, "mean_absolute_difference_as_percent_of_the_mean_size": 17.1, "mean_absolute_difference_in_changes_between_members_as_percent_of_their_mean_size": 23.4}, "HSE06 against r²SCAN+rVV10": {"on_each_member's_sign": {"agree": 3, "disagree": 0}, "on_each_pair's_order": {"agree": 3, "disagree": 0}, "mean_difference": 1.19, "mean_absolute_difference_as_percent_of_the_mean_size": 46.8, "mean_absolute_difference_in_changes_between_members_as_percent_of_their_mean_size": 6.5}, "dielectric-dependent hybrid against r²SCAN+rVV10": {"on_each_member's_sign": {"agree": 3, "disagree": 0}, "on_each_pair's_order": {"agree": 3, "disagree": 0}, "mean_difference": 0.977, "mean_absolute_difference_as_percent_of_the_mean_size": 38.5, "mean_absolute_difference_in_changes_between_members_as_percent_of_their_mean_size": 55.8}}}]}